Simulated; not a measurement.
{"formula": "Cs3LiP2O7", "space_group": "C222_1", "property": "spin–orbit splittings at the band edges", "method": {"name": "r²SCAN with spin–orbit coupling", "program": "dft", "known_error": "In our tests on 11 semiconductors with no atom heavier than tellurium, r²SCAN's split-off energies were typically 5% under the measured ones (in Carrier and Wei, arXiv:cond-mat/0403409), while its gaps are usually too narrow, and its spin splittings have had only one test against measurement (Sakano et al., arXiv:1205.3005)."}, "notes": ["The bands, and so the gap, were made self-consistent with spin–orbit coupling, with no atom moved.", "Coordinates of k are in the reciprocal axes of the conventional cell.", "The remaining notes are on the crystal's structure and ground state.", "The gap in r²SCAN is typically 20 to 30% too narrow, by our tests."], "values": {"r²SCAN_gap_without_the_coupling_eV": 5.5, "r²SCAN_gap_with_the_coupling_eV": 5.5, "valence_top_at": "near k = (0.33, 0, 0)", "conduction_bottom_at": "Γ", "valence_spin_splitting_meV": 4, "conduction_spin_splitting_meV": 0, "conduction_spin_splitting_coefficient_α_eV_Å": "under 0.05"}, "structure": {"cell": {"a": 6.616, "b": 9.671, "c": 14.606}, "sites": [["Cs", "4a", 0.1326, 0, 0], ["Cs", "8c", 0.1252, 0.3509, 0.1246], ["Li", "4b", 0, 0.001, 0.25], ["P", "8c", 0.1341, 0.2963, 0.8343], ["O", "4b", 0, 0.6407, 0.25], ["O", "8c", 0.0151, 0.3268, 0.9211], ["O", "8c", 0.1615, 0.142, 0.8169], ["O", "8c", 0.168, 0.1227, 0.3289]], "relaxed_in": "r²SCAN", "starting_structure": "a guess, made by putting other elements into another crystal's structure, and relaxing or resizing it with learned potentials"}, "ground_state": {"method": "r²SCAN", "program": "dft", "energy_above_hull_meV_per_atom": 0, "magnetic_order": "none"}, "notes_on_the_results": {"notes": ["Without the coupling, neither edge is a threefold level that lies clear of the other bands, so no split-off energy is given.", "Spins at the valence edge: the band's two branches lie 4.5 meV apart. The edge is a valley away from the k-points at which time reversal makes them meet, so it has no linear coefficient.", "Spins at the conduction edge: the band's two branches lie within 1 meV of each other. Near Γ they have no splitting that is linear in k, or one with a coefficient under 0.05 eV Å."]}, "run_times": {"this_property": ["r²SCAN+SOC single point with band energies (26 atoms, 24 k-points, with a search for the band edges over many further k-points): 69 s on 16 vCPUs (AMD EPYC)."]}}